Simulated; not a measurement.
{"formula": "PuP2H8Cl6", "space_group": "Fm-3m", "property": "orbital make-up of the electronic states", "method": {"name": "r²SCAN+rVV10, with Löwdin's projections of the states", "program": "our DFT code", "known_error": "In our tests on 61 crystals, our DFT code and VASP agreed within 0.05 eV on a centre and 1 point on a share nine times in ten, but another choice of orbitals often changes a share by 10 to 60% of itself, and typically moves a centre by 0.1 eV, or by 0.3 for an early metal's d and 0.7 for a metal's p."}, "notes": ["Our DFT code projects the states on free atoms' orbitals, made orthogonal by Löwdin's method, and our own script averages over energy, so counts and shares are approximate.", "A shell's centre is the mean energy of the middle 80% of its filled states, over all its element's atoms, and its marks are the means around their 10% and 90% points. Its count includes its share of the bonds, so a formally empty shell has one too.", "Energies are from the valence-band top, and states are counted down to −12 eV, or −17 for Pu 6d, P 3p and Cl 3p. A shell may have gaps between its marks, so its centre is a mean and needn't be a level. Weight in a distant band can pull a mark far out, and the centre too.", "In reality the 5f states of Pu are much changed by spin–orbit coupling and by correlation, which are left out, so their figures are only a rough guide.", "The shares of the highest filled and the lowest empty state are means over any states that are degenerate with them. Those within 0.3 eV can differ, since a flatter band nearby can outweigh that state.", "The rest of the states lies in shells that aren't named, such as most elements' outer s, or in no orbital, as between the atoms. Most metals' empty p shells aren't projected on, so their neighbours' counts and shares take in part of that weight.", "The d shell of Pu is wide enough to take in part of the neighbours' states, so its weight in the filled states can be too high.", "The remaining notes are on the crystal's structure and ground state.", "A partly filled 5f shell has several states in r²SCAN, and a calculation can end in one that is up to 0.1 eV per atom above the lowest, with another gap and another ranking of the magnetic orders.", "r²SCAN puts the filled 5f levels of plutonium too high and the empty ones too low, so the real gap may be much wider than r²SCAN's.", "With spin–orbit coupling a gap in r²SCAN+rVV10 is usually too narrow, so it needn't be nearer the real one than the gap without.", "r²SCAN+rVV10 can choose the wrong magnetic order, or give one to a crystal that really has none."], "caution": "The crystal's structure or ground state is in some doubt; see the notes after the results.", "structure": {"cell": {"a": 10.65}, "sites": [["Pu", "4a", 0, 0, 0], ["P", "8c", 0.25, 0.25, 0.25], ["H", "32f", 0.3258, 0.3258, 0.3258], ["Cl", "24e", 0.2433, 0, 0]], "relaxed_in": "r²SCAN+rVV10", "starting_structure": "a calculated one, made by putting other elements into a structure from the Materials Project or the Crystallography Open Database and relaxing it with the learned potential PET-OMat"}, "values": {"filled_shells": {"Pu 6d": {"electrons_per_atom": 2.2, "centre_eV": null, "lower_mark_eV": null, "upper_mark_eV": -2.7}, "Pu 5f": {"electrons_per_atom": 5.0, "centre_eV": -0.93, "lower_mark_eV": -2.3, "upper_mark_eV": 0.0}, "P 3p": {"electrons_per_atom": 3.1, "centre_eV": -6.05, "lower_mark_eV": null, "upper_mark_eV": -4.9}, "H 1s": {"electrons_per_atom": 0.7, "centre_eV": -6.06, "lower_mark_eV": -6.2, "upper_mark_eV": -5.6}, "Cl 3p": {"electrons_per_atom": 5.4, "centre_eV": -2.3, "lower_mark_eV": -3.3, "upper_mark_eV": -1.5}}, "shares_within_0.3_eV_of_the_valence_band_top_percent": {"Pu 5f": 99, "the rest": 1}, "shares_within_0.3_eV_of_the_conduction_band_bottom_percent": {"Pu 5f": 76, "Cl 3p": 22, "the rest": 2}, "shares_of_the_highest_filled_state_percent": {"Pu 5f": 99, "the rest": 1}, "shares_of_the_lowest_empty_state_percent": {"Pu 5f": 79, "Cl 3p": 18, "the rest": 3}}, "ground_state": {"method": "r²SCAN+rVV10", "program": "our DFT code", "energy_above_hull_meV_per_atom": 24, "magnetic_order": "antiferromagnetic"}, "notes_on_the_results": {"notes": ["Part of Pu 6d lies far down, among the s bands, which pull its lower mark down to −14.7 eV, and can pull its centre too, which comes out at −5.76 eV, so neither is given as a value.", "Part of P 3p lies far down, among the s bands, which pull its lower mark down to −6.2 eV, so that isn't given as a value.", "The remaining notes are on the crystal's structure and ground state.", "The ground state's moments on plutonium are the spins alone, without the orbital moments that spin–orbit coupling brings. The real moments on plutonium, and their order, may be quite different, or they may vanish.", "The spins lie 7.5 Å or more apart and hardly couple, so they would be paramagnetic at all but the lowest temperatures."]}, "run_times": {"this_property": ["Our DFT code, r²SCAN+rVV10 single point with density of states (34 atoms, 48 k-points, 384-point k-mesh for the density of states, spin-polarised): 69 s on 16 vCPUs (Intel Xeon)."]}}